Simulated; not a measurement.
{"formula": "La3Sc2Ag3", "space_group": "Immm", "property": "electric field gradients and quadrupole couplings", "method": {"name": "r²SCAN", "program": "dft", "known_error": "In our tests on 74 crystals, none a known magnet or with a U, 83 quadrupole couplings lay typically 10% from the measured ones, but small ones can be far off, and in four salts with nearly degenerate d orbitals Fe's Mössbauer splittings were mostly 1.6 to 3 times too large."}, "notes": ["The gradients are for atoms at rest. Vzz is the tensor's principal value of largest size. A coupling is the size of eQVzz/h, for the isotope's tabulated quadrupole moment Q (Stone, IAEA, INDC(NDS)-0833, 2021). A site's number counts its element's sites in the structure's order.", "The gradients are those of the magnetic state, whose order, uneven filling of the orbitals or slight distortion can give a site a gradient or an asymmetry that the structure's symmetry forbids. Where it makes a site's atoms differ, the largest is given. An NQR line leaves out the hyperfine field of that order, which would split it."], "caution": "Some of these results are doubtful; see the notes after them.", "values": {"sites": {"La1": {"Vzz_1e21_V_per_m2": 6.1, "asymmetry": 0.54, "isotope": "139La", "quadrupole_coupling_size_MHz": 30.4, "highest_NQR_line_MHz": 6.32}, "La2": {"Vzz_1e21_V_per_m2": -8.21, "asymmetry": 0.81, "isotope": "139La", "quadrupole_coupling_size_MHz": 40.9, "highest_NQR_line_MHz": 8.15}, "Sc": {"Vzz_1e21_V_per_m2": -1.07, "asymmetry": 0.15, "Vzz_axis": "along a", "isotope": "45Sc", "quadrupole_coupling_size_MHz": 5.67, "highest_NQR_line_MHz": 1.21}, "Ag1": {"Vzz_1e21_V_per_m2": -1.45, "asymmetry": 0.99}, "Ag2": {"Vzz_1e21_V_per_m2": 2.23, "asymmetry": 0.13}}}, "structure": {"cell": {"a": 3.583, "b": 5.459, "c": 22.048}, "sites": [["La", "2a", 0, 0, 0], ["La", "4j", 0.5, 0, 0.3751], ["Sc", "4i", 0, 0, 0.2349], ["Ag", "2c", 0.5, 0.5, 0], ["Ag", "4j", 0.5, 0, 0.1334]], "relaxed_in": "r²SCAN", "starting_structure": "a calculated one from the Alexandria database"}, "ground_state": {"method": "r²SCAN", "program": "dft", "energy_above_hull_meV_per_atom": 47, "magnetic_order": "ferromagnetic", "kind_of_order_is_decided_in_this_method": false}, "notes_on_the_results": {"notes": ["At La1, La2, Ag1 and Ag2, a coarser mesh of k-points may change the gradient by up to a quarter, or by 0.04 × 10²¹ V/m² where it is small.", "Where the asymmetry is near 1, Vzz's sign and axis say little.", "The remaining notes are on the crystal's structure and ground state.", "The magnetic order is undecided, since the lowest states are too close to rank with confidence. DFT often gives a metal weak moments that the real one lacks, so this one's may not be real."]}, "run_times": {"this_property": ["r²SCAN single point with electric field gradients, 2 runs (8 atoms, spin-polarised): 67 s (960 k-points) and 2.0 min (1,875 k-points) on 16 vCPUs (AMD EPYC)."]}}